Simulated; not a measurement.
{"series": "AlN with 4 X on cation sites, in a cell of 48 formula units, as a film at -3% strain", "what_changes": "the element X", "about": "These values are gathered from the members' own records, and the series may have further members that aren't given here. A pair of members is compared in the methods that have both. The methods disagree on it if two put it in opposite orders, each by more than any stated margin, and it's otherwise too close to tell if one is within that margin. Signs are counted likewise. A percentage is null where the mean size is within the margin. Agreement between methods doesn't show that they're right.", "quantities": [{"quantity": "the wurtzite phase's gap, in eV", "methods_and_checks": ["DFT, from structures that the learned potential PET-MAD proposed. Each semilocal functional has its own relaxations, and any other method is a single point on those of r²SCAN+rVV10. A film is a bulk cell, strained from its own composition's stress-free wurtzite phase. The gap counts a defect's level. The nearest checks against measurements follow. The HSE06 gap, against AlScN, AlBN, AlYN and ZnMgO films: 12% off on 13 values (mark 10%); the changes are 39% off; 7 of 8 go the right way. This missed our marks."], "members": [{"member": "Sc", "r²SCAN+rVV10": 4.91, "r²SCAN": 4.93, "PBEsol": 4.32, "LDA": 4.33, "HSE06": 5.8}, {"member": "B", "r²SCAN+rVV10": 5.29, "r²SCAN": 5.3, "PBEsol": 4.48, "LDA": 4.59, "HSE06": 6.05}, {"member": "Y", "r²SCAN+rVV10": 4.37, "r²SCAN": 4.39, "PBEsol": 3.67, "LDA": 3.89, "HSE06": 5.16}, {"member": "Gd", "r²SCAN+rVV10": 4.25, "r²SCAN": 4.27, "PBEsol": 3.56, "LDA": 3.77, "HSE06": 5.01}, {"member": "La", "r²SCAN+rVV10": 3.44, "r²SCAN": 3.47, "PBEsol": 2.8, "LDA": 2.93, "HSE06": 4.3}, {"member": "Lu", "r²SCAN+rVV10": 4.66, "r²SCAN": 4.67, "PBEsol": 3.94, "LDA": 4.2, "HSE06": 5.44}, {"member": "In", "r²SCAN+rVV10": 4.26, "r²SCAN": 4.27, "PBEsol": 3.58, "LDA": 3.82, "HSE06": 5.06}], "agreement": {"margin": 0.03, "all methods": {"on_each_member's_sign": {"agree": 7, "disagree": 0}, "on_each_pair's_order": {"agree": 20, "disagree": 0, "too_close_to_tell": 1}}, "r²SCAN against r²SCAN+rVV10": {"on_each_member's_sign": {"agree": 7, "disagree": 0}, "on_each_pair's_order": {"agree": 20, "disagree": 0, "too_close_to_tell": 1}, "mean_difference": 0.0171, "mean_absolute_difference_as_percent_of_the_mean_size": 0.4, "mean_absolute_difference_in_changes_between_members_as_percent_of_their_mean_size": 1.2}, "PBEsol against r²SCAN+rVV10": {"on_each_member's_sign": {"agree": 7, "disagree": 0}, "on_each_pair's_order": {"agree": 20, "disagree": 0, "too_close_to_tell": 1}, "mean_difference": -0.69, "mean_absolute_difference_as_percent_of_the_mean_size": 15.5, "mean_absolute_difference_in_changes_between_members_as_percent_of_their_mean_size": 11.6}, "LDA against r²SCAN+rVV10": {"on_each_member's_sign": {"agree": 7, "disagree": 0}, "on_each_pair's_order": {"agree": 20, "disagree": 0, "too_close_to_tell": 1}, "mean_difference": -0.521, "mean_absolute_difference_as_percent_of_the_mean_size": 11.7, "mean_absolute_difference_in_changes_between_members_as_percent_of_their_mean_size": 14.4}, "HSE06 against r²SCAN+rVV10": {"on_each_member's_sign": {"agree": 7, "disagree": 0}, "on_each_pair's_order": {"agree": 20, "disagree": 0, "too_close_to_tell": 1}, "mean_difference": 0.806, "mean_absolute_difference_as_percent_of_the_mean_size": 18.1, "mean_absolute_difference_in_changes_between_members_as_percent_of_their_mean_size": 8.4}}}, {"quantity": "the barrier to uniform reversal by the layered hexagonal structure, in meV per formula unit", "methods_and_checks": ["DFT, from structures that the learned potential PET-MAD proposed. Each semilocal functional has its own relaxations, and any other method is a single point on those of r²SCAN+rVV10. A film is a bulk cell, strained from its own composition's stress-free wurtzite phase. A barrier is its top over the starting state, so it leaves out the larger climb from any lower structure on the way. Barriers have no measured values. The nearest checks against measurements follow, for r²SCAN+rVV10. The steepest slope of a uniform reversal's energy against its polarisation, in stress-free cells, against alloy films' coercive fields: 4.0 times as large on 9 values (mark 50%). This missed our marks. In clamped AlScN it's 6 times. Films switch by nuclei and moving walls. That slope's relative changes, against those of coercive fields: the changes are 39% off; 12 of 14 go the right way. This met our marks."], "members": [{"member": "Sc", "r²SCAN+rVV10": 645.1, "r²SCAN": 645.2, "PBEsol": 599.7, "LDA": 616.5, "HSE06": 637.7}, {"member": "B", "r²SCAN+rVV10": 590.7, "r²SCAN": 579.4, "PBEsol": 569.2, "LDA": 592.3, "HSE06": 582.2}, {"member": "Y", "note": "Its own record lists a doubt. In r²SCAN+rVV10 the band by the layered hexagonal structure turns sharply at its highest image, which thus wasn't climbing when the band ended. So that barrier is only that image's height, and may be no saddle's.", "r²SCAN+rVV10": 630.4, "r²SCAN": 614.9, "PBEsol": 602.9, "LDA": 626.7, "HSE06": 616.3}, {"member": "Gd", "r²SCAN+rVV10": 644.8, "r²SCAN": 631.4, "PBEsol": 616.9, "LDA": 639.0, "HSE06": 634.1}, {"member": "La", "note": "Its own record lists a doubt. In r²SCAN the band by the layered hexagonal structure settled on another way than in r²SCAN+rVV10, so its top (544.2 meV per formula unit) isn't counted as this route's barrier.", "r²SCAN+rVV10": 581.7, "PBEsol": 561.2, "LDA": 581.5, "HSE06": 574.5}, {"member": "Lu", "r²SCAN+rVV10": 661.7, "r²SCAN": 659.3, "PBEsol": 618.7, "LDA": 638.6, "HSE06": 657.7}, {"member": "In", "r²SCAN+rVV10": 732.0, "r²SCAN": 722.3, "PBEsol": 694.7, "LDA": 720.5, "HSE06": 722.6}], "agreement": {"margin": 2.0, "all methods": {"on_each_member's_sign": {"agree": 7, "disagree": 0}, "on_each_pair's_order": {"agree": 18, "disagree": 2, "too_close_to_tell": 1}}, "PBEsol against r²SCAN+rVV10": {"on_each_member's_sign": {"agree": 7, "disagree": 0}, "on_each_pair's_order": {"agree": 18, "disagree": 1, "too_close_to_tell": 2}, "mean_difference": -31.9, "mean_absolute_difference_as_percent_of_the_mean_size": 5.0, "mean_absolute_difference_in_changes_between_members_as_percent_of_their_mean_size": 21.0}, "LDA against r²SCAN+rVV10": {"on_each_member's_sign": {"agree": 7, "disagree": 0}, "on_each_pair's_order": {"agree": 18, "disagree": 1, "too_close_to_tell": 2}, "mean_difference": -10.2, "mean_absolute_difference_as_percent_of_the_mean_size": 1.7, "mean_absolute_difference_in_changes_between_members_as_percent_of_their_mean_size": 23.7}, "HSE06 against r²SCAN+rVV10": {"on_each_member's_sign": {"agree": 7, "disagree": 0}, "on_each_pair's_order": {"agree": 20, "disagree": 0, "too_close_to_tell": 1}, "mean_difference": -8.76, "mean_absolute_difference_as_percent_of_the_mean_size": 1.4, "mean_absolute_difference_in_changes_between_members_as_percent_of_their_mean_size": 6.5}, "r²SCAN against r²SCAN+rVV10": {"on_each_member's_sign": {"agree": 6, "disagree": 0}, "on_each_pair's_order": {"agree": 14, "disagree": 0, "too_close_to_tell": 1}, "mean_difference": -8.7, "mean_absolute_difference_as_percent_of_the_mean_size": 1.3, "mean_absolute_difference_in_changes_between_members_as_percent_of_their_mean_size": 14.1}}}, {"quantity": "the barrier on the lowest free path found, in meV per formula unit", "methods_and_checks": ["DFT, from structures that the learned potential PET-MAD proposed. Each semilocal functional has its own relaxations, and any other method is a single point on those of r²SCAN+rVV10. A film is a bulk cell, strained from its own composition's stress-free wurtzite phase. A barrier is its top over the starting state, so it leaves out the larger climb from any lower structure on the way. On a free path the rows of atoms needn't reverse in step, so its barrier depends on the cell's size. The main method is r²SCAN+rVV10. The other methods have only the saddle that is highest in the main one. Barriers have no measured values. The nearest checks against measurements follow, for r²SCAN+rVV10. The steepest slope of a uniform reversal's energy against its polarisation, in stress-free cells, against alloy films' coercive fields: 4.0 times as large on 9 values (mark 50%). This missed our marks. In clamped AlScN it's 6 times. Films switch by nuclei and moving walls. That slope's relative changes, against those of coercive fields: the changes are 39% off; 12 of 14 go the right way. This met our marks."], "members": [{"member": "Sc", "r²SCAN+rVV10": 91.0, "r²SCAN": 86.0, "PBEsol": 90.2, "LDA": 94.4, "HSE06": 86.5}, {"member": "B", "r²SCAN+rVV10": 94.7, "r²SCAN": 88.1, "PBEsol": 94.1, "LDA": 98.4, "HSE06": 91.2}, {"member": "Y", "r²SCAN+rVV10": 75.8, "r²SCAN": 71.3, "PBEsol": 76.2, "LDA": 79.4, "HSE06": 72.2}, {"member": "Gd", "r²SCAN+rVV10": 73.9, "r²SCAN": 69.4, "PBEsol": 74.4, "LDA": 77.7, "HSE06": 69.5}, {"member": "La", "r²SCAN+rVV10": 58.5, "r²SCAN": 52.0, "PBEsol": 61.2, "LDA": 64.6, "HSE06": 52.3}, {"member": "Lu", "r²SCAN+rVV10": 83.4, "r²SCAN": 78.1, "PBEsol": 83.0, "LDA": 87.3, "HSE06": 77.2}, {"member": "In", "r²SCAN+rVV10": 104.4, "r²SCAN": 99.3, "PBEsol": 102.8, "LDA": 107.6, "HSE06": 100.0}], "agreement": {"margin": 2.0, "all methods": {"on_each_member's_sign": {"agree": 7, "disagree": 0}, "on_each_pair's_order": {"agree": 20, "disagree": 0, "too_close_to_tell": 1}}, "r²SCAN against r²SCAN+rVV10": {"on_each_member's_sign": {"agree": 7, "disagree": 0}, "on_each_pair's_order": {"agree": 20, "disagree": 0, "too_close_to_tell": 1}, "mean_difference": -5.36, "mean_absolute_difference_as_percent_of_the_mean_size": 6.4, "mean_absolute_difference_in_changes_between_members_as_percent_of_their_mean_size": 5.4}, "PBEsol against r²SCAN+rVV10": {"on_each_member's_sign": {"agree": 7, "disagree": 0}, "on_each_pair's_order": {"agree": 20, "disagree": 0, "too_close_to_tell": 1}, "mean_difference": 0.0286, "mean_absolute_difference_as_percent_of_the_mean_size": 1.2, "mean_absolute_difference_in_changes_between_members_as_percent_of_their_mean_size": 8.5}, "LDA against r²SCAN+rVV10": {"on_each_member's_sign": {"agree": 7, "disagree": 0}, "on_each_pair's_order": {"agree": 20, "disagree": 0, "too_close_to_tell": 1}, "mean_difference": 3.96, "mean_absolute_difference_as_percent_of_the_mean_size": 4.8, "mean_absolute_difference_in_changes_between_members_as_percent_of_their_mean_size": 5.1}, "HSE06 against r²SCAN+rVV10": {"on_each_member's_sign": {"agree": 7, "disagree": 0}, "on_each_pair's_order": {"agree": 20, "disagree": 0, "too_close_to_tell": 1}, "mean_difference": -4.69, "mean_absolute_difference_as_percent_of_the_mean_size": 5.6, "mean_absolute_difference_in_changes_between_members_as_percent_of_their_mean_size": 6.9}}}, {"quantity": "the polarisation that reverses by the layered hexagonal structure, in μC/cm²", "methods_and_checks": ["DFT, from structures that the learned potential PET-MAD proposed. Each semilocal functional has its own relaxations, and any other method is a single point on those of r²SCAN+rVV10. A film is a bulk cell, strained from its own composition's stress-free wurtzite phase. The nearest checks against measurements follow, for r²SCAN+rVV10. The polarisation, against the remanent one of AlScN, AlBN, AlYN, AlGdN, GaScN and ZnMgO films: 7% off on 15 values (mark 10%); the changes are 37% off; 6 of 6 go the right way. This met our marks."], "members": [{"member": "Sc", "r²SCAN+rVV10": 144.9, "r²SCAN": 144.5, "PBEsol": 144.2, "LDA": 146.6}, {"member": "B", "r²SCAN+rVV10": 153.3, "r²SCAN": 152.8, "PBEsol": 152.8, "LDA": 155.4}, {"member": "Y", "r²SCAN+rVV10": 142.5, "r²SCAN": 142.0, "PBEsol": 141.8, "LDA": 144.2}, {"member": "Gd", "r²SCAN+rVV10": 142.4, "r²SCAN": 142.0, "PBEsol": 141.8, "LDA": 144.2}, {"member": "La", "r²SCAN+rVV10": 141.9, "r²SCAN": 141.3, "PBEsol": 141.2, "LDA": 143.7}, {"member": "Lu", "r²SCAN+rVV10": 143.6, "r²SCAN": 143.1, "PBEsol": 142.8, "LDA": 145.3}, {"member": "In", "r²SCAN+rVV10": 147.2, "r²SCAN": 146.7, "PBEsol": 146.6, "LDA": 149.3}], "agreement": {"margin": 0.3, "all methods": {"on_each_member's_sign": {"agree": 7, "disagree": 0}, "on_each_pair's_order": {"agree": 20, "disagree": 0, "too_close_to_tell": 1}}, "r²SCAN against r²SCAN+rVV10": {"on_each_member's_sign": {"agree": 7, "disagree": 0}, "on_each_pair's_order": {"agree": 20, "disagree": 0, "too_close_to_tell": 1}, "mean_difference": -0.486, "mean_absolute_difference_as_percent_of_the_mean_size": 0.3, "mean_absolute_difference_in_changes_between_members_as_percent_of_their_mean_size": 1.7}, "PBEsol against r²SCAN+rVV10": {"on_each_member's_sign": {"agree": 7, "disagree": 0}, "on_each_pair's_order": {"agree": 20, "disagree": 0, "too_close_to_tell": 1}, "mean_difference": -0.657, "mean_absolute_difference_as_percent_of_the_mean_size": 0.5, "mean_absolute_difference_in_changes_between_members_as_percent_of_their_mean_size": 2.6}, "LDA against r²SCAN+rVV10": {"on_each_member's_sign": {"agree": 7, "disagree": 0}, "on_each_pair's_order": {"agree": 20, "disagree": 0, "too_close_to_tell": 1}, "mean_difference": 1.84, "mean_absolute_difference_as_percent_of_the_mean_size": 1.3, "mean_absolute_difference_in_changes_between_members_as_percent_of_their_mean_size": 4.5}}}]}